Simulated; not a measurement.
{"formula": "Y3FeSe", "space_group": "P2_1/m", "property": "electric field gradients and quadrupole couplings", "method": {"name": "r²SCAN", "program": "dft", "known_error": "In our tests on 74 crystals, none a known magnet or with a U, 83 quadrupole couplings lay typically 10% from the measured ones, but small ones can be far off, and in four salts with nearly degenerate d orbitals Fe's Mössbauer splittings were mostly 1.6 to 3 times too large."}, "notes": ["The gradients are for atoms at rest. Vzz is the tensor's principal value of largest size. A site's number counts its element's sites in the structure's order.", "The gradients are those of the magnetic state, whose order, uneven filling of the orbitals or slight distortion can give a site a gradient or an asymmetry that the structure's symmetry forbids. Where it makes a site's atoms differ, the largest is given.", "The remaining notes are on the crystal's structure and ground state.", "r²SCAN can give a metal moments that are too large, or that the real one lacks, and can choose the wrong order."], "caution": "Some of these results are doubtful; see the notes after them.", "structure": {"cell": {"a": 8.433, "b": 3.738, "c": 8.461, "beta": 110.19}, "sites": [["Y", "2e", 0.0787, 0.25, 0.2464], ["Y", "2e", 0.3048, 0.25, 0.9559], ["Y", "2e", 0.6582, 0.25, 0.3876], ["Fe", "2e", 0.071, 0.25, 0.5833], ["Se", "2e", 0.6335, 0.25, 0.736]], "relaxed_in": "r²SCAN", "starting_structure": "a calculated one from the Alexandria database"}, "values": {"sites": {"Y1": {"Vzz_1e21_V_per_m2": 2.8, "asymmetry": 0.87}, "Y2": {"Vzz_1e21_V_per_m2": -6.17, "asymmetry": 0.79}, "Y3": {"Vzz_1e21_V_per_m2": 4.29, "asymmetry": 0.3}, "Fe": {"Vzz_1e21_V_per_m2": -3.97, "asymmetry": 0.33, "Vzz_axis": "at 55° to its shortest bond (to Fe)"}, "Se": {"Vzz_1e21_V_per_m2": -4.1, "asymmetry": 0.91}}}, "ground_state": {"method": "r²SCAN", "program": "dft", "energy_above_hull_meV_per_atom": 86, "magnetic_order": "antiferromagnetic"}, "notes_on_the_results": {"notes": ["By Löwdin's projections, Fe's d orbitals hold 6.75 electrons, and dxy + dx²−y² − (dxz + dyz)/2 − dz² is −0.08, with z along the axis of Vzz. These counts move charge from anions to cations, so they compare only between sites with like neighbours, and to about 0.03 electron. A positive imbalance makes Vzz more positive, but uneven p orbitals, which aren't counted, often outweigh it.", "At Y1, Y2, Y3 and Se, a coarser mesh of k-points may change the gradient by up to a quarter, or by 0.04 × 10²¹ V/m² where it is small.", "Where the asymmetry is near 1, Vzz's sign and axis say little."]}, "run_times": {"this_property": ["r²SCAN single point with electric field gradients, 2 runs (20 atoms, spin-polarised): 55 s (198 k-points) and 2.2 min (396 k-points) on 16 vCPUs (AMD EPYC).", "r²SCAN single point (20 atoms, 198 k-points, spin-polarised): 66 s on 16 vCPUs (AMD EPYC).", "Together these used 67 vCPU-minutes."]}}